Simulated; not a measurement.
{"formula": "AgInZrBr6", "space_group": "P-31c", "property": "electric field gradients and quadrupole couplings", "method": {"name": "r²SCAN+rVV10", "program": "dft", "known_error": "In our tests on 74 crystals, 83 quadrupole couplings of various elements lay typically 10% from the measured ones, and within 25% four times in five, though small ones can be far off."}, "notes": ["The gradients are for atoms at rest. Vzz is the tensor's principal value of largest size. A coupling is the size of eQVzz/h, for the isotope's tabulated quadrupole moment Q (Stone, IAEA, INDC(NDS)-0833, 2021).", "Spin–orbit coupling is left out, which can move the gradients at and beside In. In our tests it moved some heavy elements' by next to nothing, and Bi's in Bi₂Se₃ by over half.", "The remaining notes are on the crystal's structure and ground state.", "r²SCAN+rVV10 puts Cu's and Ag's filled d levels too high, so such a compound's gap is typically 1 to 2 eV too narrow, and can close."], "caution": "Some of these results are doubtful; see the notes after them.", "structure": {"cell": {"a": 7.165, "c": 13.224}, "sites": [["Ag", "2c", "1/3", "2/3", 0.25], ["In", "2b", 0, 0, 0], ["Zr", "2d", "2/3", "1/3", 0.25], ["Br", "12i", 0.0223, 0.3826, 0.6328]], "relaxed_in": "r²SCAN+rVV10", "starting_structure": "a calculated one from the Alexandria database"}, "values": {"sites": {"Ag": {"Vzz_1e21_V_per_m2": 0.63, "asymmetry": 0.0}, "In": {"Vzz_1e21_V_per_m2": 0.32, "asymmetry": 0.0, "isotope": "115In", "quadrupole_coupling_size_MHz": 5.89, "highest_NQR_line_MHz": 0.982}, "Zr": {"Vzz_1e21_V_per_m2": -0.39, "asymmetry": 0.0, "isotope": "91Zr", "quadrupole_coupling_size_MHz": 1.67, "highest_NQR_line_MHz": 0.501}, "Br": {"Vzz_1e21_V_per_m2": 12.2, "asymmetry": 0.88, "Vzz_axis": "towards a neighbouring Zr", "isotope": "79Br", "quadrupole_coupling_size_MHz": 91.3, "highest_NQR_line_MHz": 51.2}}}, "ground_state": {"method": "r²SCAN+rVV10", "program": "dft", "energy_above_hull_meV_per_atom": 78, "magnetic_order": "none"}, "notes_on_the_results": {"notes": ["By Löwdin's projections, Br's p orbital along the axis of Vzz holds 1.70 electrons, and the two across it 1.84 each on average. These counts move charge from anions to cations, so they compare only between sites with like neighbours, and to about 0.03 electron. In our tests an imbalance of under 0.2 electron followed the gradient poorly.", "Where the asymmetry is near 1, Vzz's sign and axis say little."]}, "run_times": {"this_property": ["r²SCAN+rVV10 single point with electric field gradients (18 atoms, 75 k-points): 8 s on 16 vCPUs (Intel Xeon).", "r²SCAN+rVV10 single point (18 atoms, 75 k-points): 19 s on 16 vCPUs (Intel Xeon).", "Together these used 7.2 vCPU-minutes."]}}